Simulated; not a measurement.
{"formula": "C20H14F4N4O2", "space_group": "P-1", "property": "relaxed structure and formation energy", "method": {"name": "r²SCAN+rVV10", "program": "dft", "known_error": "On molecular and organic crystals with hydrogen in our tests, none with a Hubbard U, it put 14 formation energies 0.1 eV per atom below their measured enthalpies, and made volumes 5% too small, on average. Its competing phases and elements may have used any of our builds. Put on one zero, their energies agreed within 0.13 meV per atom in nine of ten, but about one magnetic run in fifty ended in another state."}, "notes": ["The hull is built from a list of measured and predicted phases of these elements, in the same method. Most of those were relaxed by a learned potential and then loosely by DFT, which in a few left the potential's cell as it was.", "The formation energy leaves out zero-point energy, which matters with so much hydrogen, and in our tests those of compounds rich in N–H bonds lay 0.06 to 0.19 eV per atom below their measured enthalpies.", "The cohesive energy is relative to free atoms, and not to free molecules.", "An organic compound can lie far above the hull and still keep, since its bonds change only over high barriers.", "The groups are judged by their atoms' distances, and leave out bonds to metals.", "A label such as C1 counts that element's sites, in the structure's order.", "The formation energy is relative to graphite, H₂ molecules, O₂ molecules, N₂ molecules and F₂ molecules.", "Our list of phases has no other structure of this formula, so none was compared.", "In a crystal of molecules, the gap in r²SCAN+rVV10 was typically 35 to 45% narrower than by G₀W₀ in our tests."], "values": {"formation_energy_eV_per_atom": -0.287, "energy_above_hull_meV_per_atom": 302, "cohesive_energy_eV_per_atom": 5.18, "band_gap_eV": 3.58, "gap_is_direct": false, "least_direct_gap_eV": 3.61, "density_g_per_cm3": 1.72, "volume_Å3_per_atom": 9.16, "magnetic_order": "none", "covalent_groups_of_non_metals_per_formula_unit": {"C20H14F4N4O2": 1}, "dimensions_of_bonding": 0, "is_polar": false, "nearest_neighbours_Å": {"H–N": 1.02, "C–H": 1.08, "C–O": 1.23, "C–N": 1.33, "C–F": 1.34, "C–C": 1.38}, "neighbours": {"C1": "3 C (2 at 1.39 and 1 at 1.51 Å)", "C2": "1 N at 1.34 Å and 2 C at 1.39 and 1.50 Å", "C3": "2 H at 1.09 Å (110° apart), 1 N at 1.44 Å and 1 C at 1.51 Å (N–C–C 111°)", "C4, C6 and C9": "1 H at 1.08 Å and 2 C at 1.39 Å (C–C–C 118 to 119°)", "C5": "1 O at 1.23 Å, 1 N at 1.34 Å and 1 C at 1.50 Å", "C7 and C8": "1 F at 1.34 Å and 2 C at 1.38 to 1.39 Å", "C10": "1 H at 1.08 Å, 1 N at 1.33 Å and 1 C at 1.39 Å (N–C–C 123°)", "H1, H2, H3, H5, H6 and H7": "1 C at 1.08 to 1.09 Å", "H4": "1 N at 1.02 Å, facing 1 O at 2.26 Å (N–H···O 140°)", "O": "1 C at 1.23 Å", "N1": "1 H at 1.02 Å and 2 C at 1.34 and 1.44 Å (C–N–C 122°)", "N2": "2 C at 1.33 and 1.34 Å (118° apart)", "F1 and F2": "1 C at 1.34 Å"}, "lowest_mixture_of_other_formulas": [{"formula": "C", "share_of_atoms": 0.42}, {"formula": "NH4HF2", "space_group": "Pmna", "share_of_atoms": 0.273, "formation_energy_eV_per_atom": -1.183, "structure_is_from": "the Materials Project"}, {"formula": "NH4F", "space_group": "P-43m", "share_of_atoms": 0.136, "formation_energy_eV_per_atom": -0.962, "structure_is_from": "our own calculations"}, {"formula": "C3H3O3N3", "space_group": "C2/c", "share_of_atoms": 0.114, "formation_energy_eV_per_atom": -0.711, "structure_is_from": "the Materials Project"}, {"formula": "NH4HCO3", "space_group": "Pccn", "share_of_atoms": 0.057, "formation_energy_eV_per_atom": -0.965, "structure_is_from": "the Materials Project"}], "energy_above_that_mixture_meV_per_atom": 302}, "measured": ["Measured at 291 K: a = 5.430 Å, b = 7.043 Å, c = 11.216 Å, α = 86.88°, β = 86.30° and γ = 78.08° (Acta Crystallographica E, 2007; COD 2213998). The relaxed volume is 3.7% smaller. In the measured cell, the relaxed fractional coordinates put every atom but H within 0.20 Å of its measured place, and every H within 0.35 Å. A measured place of H is often rough, above all where it was found with X-rays, which hardly see H and put it too near the atom that it is bonded to.", "Measured: volume 9.51 Å³/atom (291 K, diffraction)."], "structure": {"cell": {"a": 5.337, "b": 7.053, "c": 10.959, "alpha": 88.44, "beta": 85.87, "gamma": 78.34}, "sites": [["C", "2i", 0.0193, 0.1755, 0.4353], ["C", "2i", 0.0563, 0.7369, 0.9672], ["C", "2i", 0.0451, 0.3541, 0.3601], ["C", "2i", 0.0806, 0.1739, 0.7946], ["C", "2i", 0.1258, 0.6882, 0.8351], ["C", "2i", 0.1716, 0.7387, 0.1732], ["C", "2i", 0.1988, 0.8424, 0.4921], ["C", "2i", 0.216, 0.0131, 0.4297], ["C", "2i", 0.2433, 0.6976, 0.0511], ["C", "2i", 0.2523, 0.1336, 0.8861], ["H", "2i", 0.1257, 0.5333, 0.622], ["H", "2i", 0.1455, 0.1359, 0.701], ["H", "2i", 0.2143, 0.4059, 0.3843], ["H", "2i", 0.2559, 0.2843, 0.1889], ["H", "2i", 0.3128, 0.7022, 0.241], ["H", "2i", 0.4395, 0.6385, 0.0204], ["H", "2i", 0.4488, 0.0589, 0.8659], ["O", "2i", 0.3502, 0.6514, 0.792], ["N", "2i", 0.0767, 0.313, 0.2309], ["N", "2i", 0.1884, 0.1812, 0.0027], ["F", "2i", 0.3998, 0.6936, 0.4809], ["F", "2i", 0.4312, 1.0211, 0.3604]], "relaxed_in": "r²SCAN+rVV10", "before_relaxation": {"source": "a measured one from the Crystallography Open Database", "space_group": "P-1", "cell": {"a": 5.43, "b": 7.043, "c": 11.216, "alpha": 86.88, "beta": 86.3, "gamma": 78.08}, "sites": [["C", "2i", 0.03, 0.1667, 0.4301], ["C", "2i", 0.0429, 0.7401, 0.9639], ["C", "2i", 0.0723, 0.3311, 0.3562], ["C", "2i", 0.0813, 0.1864, 0.8061], ["C", "2i", 0.108, 0.6987, 0.8335], ["C", "2i", 0.1639, 0.7292, 0.1628], ["C", "2i", 0.185, 0.8391, 0.4971], ["C", "2i", 0.2203, 0.0011, 0.4281], ["C", "2i", 0.2267, 0.6952, 0.0457], ["C", "2i", 0.2515, 0.1414, 0.8918], ["H", "2i", 0.0671, 0.5605, 0.6293], ["H", "2i", 0.1305, 0.1603, 0.7267], ["H", "2i", 0.2244, 0.368, 0.3794], ["H", "2i", 0.2448, 0.2716, 0.1938], ["H", "2i", 0.2834, 0.6963, 0.2202], ["H", "2i", 0.3922, 0.6421, 0.021], ["H", "2i", 0.4156, 0.0806, 0.8696], ["O", "2i", 0.3247, 0.6628, 0.7923], ["N", "2i", 0.0973, 0.2961, 0.2294], ["N", "2i", 0.1941, 0.1803, 0.0058], ["F", "2i", 0.3714, 0.6849, 0.487], ["F", "2i", 0.4344, 0.9966, 0.3605]]}}, "notes_on_the_results": {"notes": ["DFT reaches this structure both by itself and after a learned potential has taken the relaxation's first steps. No distortion of lower symmetry was looked for, except any that an order of spins or orbitals brings, so the crystal may be unstable against one.", "The strongest bonds, judged by their lengths, form separate C₂₀H₁₄O₂N₄F₄ groups, and the shortest contact between those is H–H at 1.98 Å. Between atoms other than H it is F–F at 2.76 Å.", "The NH₄F in the mixture lies 11 meV per atom below a measured form, which is in space group P6_3mc (COD 2107259).", "No moments survive from a start with parallel spins.", "The band gap is indirect, from a point near k = (0.28, 0.53, 0.26) to the zone-boundary point k = (0, 0, 0.5). The least direct gap lies at Γ. Here k is in the reciprocal axes of the conventional cell."]}, "run_times": {"relaxation_and_ground_state": ["The learned potential PET-MAD, first guess at the structure, which DFT may not use (44 atoms): 35 s on 4 vCPUs (AMD EPYC).", "r²SCAN+rVV10 single point, 2 runs (44 atoms, 24 k-points, spin-polarised): 12 s each on 16 vCPUs.", "r²SCAN+rVV10 relaxation, 4 runs (44 atoms): from 17 s (18 k-points, 11 steps) to 34 s (24 k-points, 15 steps) on 16 vCPUs, summing to 96 s.", "r²SCAN+rVV10 single point with band energies, 2 runs (44 atoms, 30 k-points): 11 s (bands at 31 k-points) and 17 s (bands at 108 k-points) on 16 vCPUs (AMD EPYC).", "Together these used 42 vCPU-minutes."]}}